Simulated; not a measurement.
{"formula": "Nb7B4C4", "space_group": "Immm", "property": "shifts of the vibrations at Γ with pressure", "method": {"name": "harmonic modes at Γ, from force constants by perturbation theory in r²SCAN, in cells with 2% less and more volume, with the shape and atoms relaxed", "program": "The DFT code, with our own scripts for the modes and their slopes", "known_error": "In our only test on a metal, Sb, the slope was nearly twice the measured one, while in 14 insulators without moments, half of 62 measured slopes, all under 10 cm⁻¹ per GPa, were met within 0.4."}, "notes": ["A Grüneisen parameter is −d ln ν/d ln V, and a slope is that times the frequency over the bulk modulus, both at zero pressure and 0 K.", "In our tests, two codes' Grüneisen parameters differed by up to 0.15 for lines above 170 cm⁻¹, and mostly by up to 0.4 for those from 90 to 150, and none under 90 was compared. For a line near 90 cm⁻¹ that pressure softens fast, they were −5.9 and −4.4.", "In our tests on 20 non-magnetic metals in r²SCAN, 1.5 times the k-points along each axis changed the highest line's Grüneisen parameter by 3% or less in 18, and by 10 and 14% in the other two.", "The k-points can move a metal's low modes far: in our tests a denser mesh raised one by half in one metal, and made a large imaginary one real in another."], "caution": "Some of these results are doubtful; see the notes after them.", "values": {"highest_mode_slope_cm-1_per_GPa": 4.5, "highest_mode_gruneisen_parameter": 1.78, "least_gruneisen_parameter_of_modes_from_50_cm-1": 0.8, "modes": [{"frequency_cm-1": 90, "symmetry": "B3u", "allowed_in": "infrared", "gruneisen_parameter": 0.8, "slope_cm-1_per_GPa": 0.3, "kinetic_energy_and_motion": "Nb 87%"}, {"frequency_cm-1": 91, "symmetry": "B2u", "allowed_in": "infrared", "gruneisen_parameter": 0.9, "slope_cm-1_per_GPa": 0.3, "kinetic_energy_and_motion": "Nb 87%"}, {"frequency_cm-1": 105, "symmetry": "B2g", "allowed_in": "Raman", "gruneisen_parameter": 0.9, "slope_cm-1_per_GPa": 0.3, "kinetic_energy_and_motion": "Nb 91%"}, {"frequency_cm-1": 110, "symmetry": "B3g", "allowed_in": "Raman", "gruneisen_parameter": 1.0, "slope_cm-1_per_GPa": 0.4, "kinetic_energy_and_motion": "Nb 90%"}, {"frequency_cm-1": 147, "symmetry": "B1u", "allowed_in": "infrared", "gruneisen_parameter": 2.5, "slope_cm-1_per_GPa": 1.2, "kinetic_energy_and_motion": "Nb 88%"}, {"frequency_cm-1": 147, "symmetry": "Ag", "allowed_in": "Raman", "gruneisen_parameter": 2.4, "slope_cm-1_per_GPa": 1.2, "kinetic_energy_and_motion": "Nb 97%"}, {"frequency_cm-1": 179, "symmetry": "B3u", "allowed_in": "infrared", "gruneisen_parameter": 0.92, "slope_cm-1_per_GPa": 0.6, "kinetic_energy_and_motion": "Nb 95%"}, {"frequency_cm-1": 180, "symmetry": "B2g", "allowed_in": "Raman", "gruneisen_parameter": 1.06, "slope_cm-1_per_GPa": 0.7, "kinetic_energy_and_motion": "Nb 94%"}, {"frequency_cm-1": 182, "symmetry": "B2u", "allowed_in": "infrared", "gruneisen_parameter": 0.97, "slope_cm-1_per_GPa": 0.6, "kinetic_energy_and_motion": "Nb 95%"}, {"frequency_cm-1": 183, "symmetry": "B3g", "allowed_in": "Raman", "gruneisen_parameter": 1.22, "slope_cm-1_per_GPa": 0.8, "kinetic_energy_and_motion": "Nb 93%"}, {"frequency_cm-1": 210, "symmetry": "B1u", "allowed_in": "infrared", "gruneisen_parameter": 1.3, "slope_cm-1_per_GPa": 0.9, "kinetic_energy_and_motion": "Nb 98%"}, {"frequency_cm-1": 211, "symmetry": "B3g", "allowed_in": "Raman", "gruneisen_parameter": 1.33, "slope_cm-1_per_GPa": 1.0, "kinetic_energy_and_motion": "Nb 97%"}, {"frequency_cm-1": 211, "symmetry": "B2g", "allowed_in": "Raman", "gruneisen_parameter": 1.28, "slope_cm-1_per_GPa": 0.9, "kinetic_energy_and_motion": "Nb 97%"}, {"frequency_cm-1": 223, "symmetry": "B3u", "allowed_in": "infrared", "gruneisen_parameter": 1.52, "slope_cm-1_per_GPa": 1.2, "kinetic_energy_and_motion": "Nb 99%"}, {"frequency_cm-1": 235, "symmetry": "B2u", "allowed_in": "infrared", "gruneisen_parameter": 1.75, "slope_cm-1_per_GPa": 1.4, "kinetic_energy_and_motion": "Nb 99%"}, {"frequency_cm-1": 238, "symmetry": "Ag", "allowed_in": "Raman", "gruneisen_parameter": 1.63, "slope_cm-1_per_GPa": 1.3, "kinetic_energy_and_motion": "Nb 98%"}, {"frequency_cm-1": 250, "symmetry": "Ag", "allowed_in": "Raman", "gruneisen_parameter": 1.95, "slope_cm-1_per_GPa": 1.7, "kinetic_energy_and_motion": "Nb 95%"}, {"frequency_cm-1": 286, "symmetry": "B1u", "allowed_in": "infrared", "gruneisen_parameter": 1.7, "slope_cm-1_per_GPa": 1.7, "kinetic_energy_and_motion": "Nb 98%"}, {"frequency_cm-1": 454, "symmetry": "B1u", "allowed_in": "infrared", "gruneisen_parameter": 1.53, "slope_cm-1_per_GPa": 2.4, "kinetic_energy_and_motion": "B 84%, Nb 16%"}, {"frequency_cm-1": 474, "symmetry": "B3u", "allowed_in": "infrared", "gruneisen_parameter": 1.66, "slope_cm-1_per_GPa": 2.7, "kinetic_energy_and_motion": "B 85%"}, {"frequency_cm-1": 507, "symmetry": "B2u", "allowed_in": "infrared", "gruneisen_parameter": 2.11, "slope_cm-1_per_GPa": 3.7, "kinetic_energy_and_motion": "C 91%"}, {"frequency_cm-1": 512, "symmetry": "B2g", "allowed_in": "Raman", "gruneisen_parameter": 1.4, "slope_cm-1_per_GPa": 2.5, "kinetic_energy_and_motion": "B 90%"}, {"frequency_cm-1": 517, "symmetry": "B3u", "allowed_in": "infrared", "gruneisen_parameter": 1.95, "slope_cm-1_per_GPa": 3.5, "kinetic_energy_and_motion": "C 92%"}, {"frequency_cm-1": 518, "symmetry": "Ag", "allowed_in": "Raman", "gruneisen_parameter": 1.36, "slope_cm-1_per_GPa": 2.4, "kinetic_energy_and_motion": "B 97%"}, {"frequency_cm-1": 524, "symmetry": "B3g", "allowed_in": "Raman", "gruneisen_parameter": 1.97, "slope_cm-1_per_GPa": 3.5, "kinetic_energy_and_motion": "C 96%"}, {"frequency_cm-1": 525, "symmetry": "B2g", "allowed_in": "Raman", "gruneisen_parameter": 1.9, "slope_cm-1_per_GPa": 3.4, "kinetic_energy_and_motion": "C 94%"}, {"frequency_cm-1": 540, "symmetry": "B2u", "allowed_in": "infrared", "gruneisen_parameter": 1.82, "slope_cm-1_per_GPa": 3.4, "kinetic_energy_and_motion": "B 47%, C 44%"}, {"frequency_cm-1": 547, "symmetry": "B3g", "allowed_in": "Raman", "gruneisen_parameter": 1.75, "slope_cm-1_per_GPa": 3.3, "kinetic_energy_and_motion": "B 54%, C 40%"}, {"frequency_cm-1": 549, "symmetry": "B3u", "allowed_in": "infrared", "gruneisen_parameter": 1.67, "slope_cm-1_per_GPa": 3.1, "kinetic_energy_and_motion": "C 92%"}, {"frequency_cm-1": 550, "symmetry": "B2u", "allowed_in": "infrared", "gruneisen_parameter": 1.66, "slope_cm-1_per_GPa": 3.1, "kinetic_energy_and_motion": "B 61%, C 33%"}, {"frequency_cm-1": 556, "symmetry": "B2g", "allowed_in": "Raman", "gruneisen_parameter": 1.62, "slope_cm-1_per_GPa": 3.1, "kinetic_energy_and_motion": "C 89%"}, {"frequency_cm-1": 558, "symmetry": "B3g", "allowed_in": "Raman", "gruneisen_parameter": 1.67, "slope_cm-1_per_GPa": 3.2, "kinetic_energy_and_motion": "C 49%, B 45%"}, {"frequency_cm-1": 568, "symmetry": "B2u", "allowed_in": "infrared", "gruneisen_parameter": 1.59, "slope_cm-1_per_GPa": 3.1, "kinetic_energy_and_motion": "B 77%, C 16%"}, {"frequency_cm-1": 592, "symmetry": "B1u", "allowed_in": "infrared", "gruneisen_parameter": 1.53, "slope_cm-1_per_GPa": 3.1, "kinetic_energy_and_motion": "C 92%"}, {"frequency_cm-1": 604, "symmetry": "B3g", "allowed_in": "Raman", "gruneisen_parameter": 1.36, "slope_cm-1_per_GPa": 2.8, "kinetic_energy_and_motion": "B 95%"}, {"frequency_cm-1": 630, "symmetry": "B1u", "allowed_in": "infrared", "gruneisen_parameter": 1.4, "slope_cm-1_per_GPa": 3.0, "kinetic_energy_and_motion": "B 69%, C 28%"}, {"frequency_cm-1": 632, "symmetry": "Ag", "allowed_in": "Raman", "gruneisen_parameter": 1.4, "slope_cm-1_per_GPa": 3.0, "kinetic_energy_and_motion": "C 98%"}, {"frequency_cm-1": 643, "symmetry": "B1u", "allowed_in": "infrared", "gruneisen_parameter": 1.5, "slope_cm-1_per_GPa": 3.3, "kinetic_energy_and_motion": "C 68%, B 30%"}, {"frequency_cm-1": 661, "symmetry": "Ag", "allowed_in": "Raman", "gruneisen_parameter": 1.55, "slope_cm-1_per_GPa": 3.5, "kinetic_energy_and_motion": "C 95%"}, {"frequency_cm-1": 702, "symmetry": "B3u", "allowed_in": "infrared", "gruneisen_parameter": 1.53, "slope_cm-1_per_GPa": 3.7, "kinetic_energy_and_motion": "B 98%; stretches B–B"}, {"frequency_cm-1": 730, "symmetry": "B2g", "allowed_in": "Raman", "gruneisen_parameter": 1.41, "slope_cm-1_per_GPa": 3.5, "kinetic_energy_and_motion": "B 99%; stretches B–B"}, {"frequency_cm-1": 744, "symmetry": "Ag", "allowed_in": "Raman", "gruneisen_parameter": 1.78, "slope_cm-1_per_GPa": 4.5, "kinetic_energy_and_motion": "B 98%; stretches B–B"}], "bulk_modulus_GPa": 292, "percent_change_of_axes_for_1_percent_of_volume": {"a": 0.32, "b": 0.33, "c": 0.35}}, "structure": {"cell": {"a": 3.148, "b": 3.225, "c": 32.293}, "sites": [["Nb", "2a", 0, 0, 0], ["Nb", "4j", 0.5, 0, 0.0816], ["Nb", "4j", 0.5, 0, 0.2142], ["Nb", "4j", 0.5, 0, 0.3527], ["B", "4i", 0, 0, 0.4717], ["B", "4j", 0.5, 0, 0.4424], ["C", "4j", 0.5, 0, 0.1473], ["C", "4j", 0.5, 0, 0.2848]], "relaxed_in": "r²SCAN", "starting_structure": "a measured one from the Crystallography Open Database"}, "ground_state": {"method": "r²SCAN", "program": "dft", "energy_above_hull_meV_per_atom": 0, "magnetic_order": "none"}, "notes_on_the_results": {"notes": ["If it's really a metal, free electrons largely hide the infrared lines.", "A separate calculation of its harmonic spectrum, by frozen waves, found no imaginary mode at its own wavevectors."]}, "run_times": {"this_property": ["r²SCAN relaxation in a fixed cell, 6 runs (15 atoms, 512 k-points): from 6 s (1 step) to 29 s (5 steps) on 16 vCPUs, summing to 69 s.", "r²SCAN DFPT Γ-point phonons with their ground state, 3 runs (15 atoms, 512 k-points): 20 to 41 min each on 16 vCPUs, summing to 82 min.", "Together these used 22 vCPU-hours."]}}